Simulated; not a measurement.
{"formula": "CaCuVTe3", "space_group": "P2_1/m", "property": "electric field gradients and quadrupole couplings", "method": {"name": "r²SCAN+rVV10", "program": "dft", "known_error": "In our tests on 74 crystals, none a known magnet or with a U, 83 quadrupole couplings lay typically 10% from the measured ones, but small ones can be far off, and in four salts with nearly degenerate d orbitals Fe's Mössbauer splittings were mostly 1.6 to 3 times too large."}, "notes": ["The gradients are for atoms at rest. Vzz is the tensor's principal value of largest size. A coupling is the size of eQVzz/h, for the isotope's tabulated quadrupole moment Q (Stone, IAEA, INDC(NDS)-0833, 2021). A site's number counts its element's sites in the structure's order.", "Spin–orbit coupling is left out, which can move the gradients at and beside Te. In our tests it moved some heavy elements' by next to nothing, and Bi's in Bi₂Se₃ by over half.", "The gradients are those of the magnetic state, whose order, uneven filling of the orbitals or slight distortion can give a site a gradient or an asymmetry that the structure's symmetry forbids. Where it makes a site's atoms differ, the largest is given. An NQR line leaves out the hyperfine field of that order, which would split it.", "The remaining notes are on the crystal's structure and ground state.", "r²SCAN+rVV10 can give a metal moments that are too large, or that the real one lacks, and can choose the wrong order."], "caution": "Some of these results are doubtful; see the notes after them.", "values": {"sites": {"Ca": {"Vzz_1e21_V_per_m2": 1.41, "asymmetry": 0.94, "isotope": "43Ca", "quadrupole_coupling_size_MHz": 1.39, "highest_NQR_line_MHz": 0.27}, "Cu": {"Vzz_1e21_V_per_m2": 1.21, "asymmetry": 0.29, "Vzz_axis": "at 72° to its shortest bond (to Te)", "isotope": "63Cu", "quadrupole_coupling_size_MHz": 6.46, "highest_NQR_line_MHz": 3.27}, "V": {"Vzz_1e21_V_per_m2": 1.94, "asymmetry": 0.59, "isotope": "51V", "quadrupole_coupling_size_MHz": 2.44, "highest_NQR_line_MHz": 0.504}, "Te1": {"Vzz_1e21_V_per_m2": 12.0, "asymmetry": 0.48}, "Te2": {"Vzz_1e21_V_per_m2": -5.07, "asymmetry": 0.59}, "Te3": {"Vzz_1e21_V_per_m2": -16.9, "asymmetry": 0.73}}}, "structure": {"cell": {"a": 8.059, "b": 4.083, "c": 9.47, "beta": 104.55}, "sites": [["Ca", "2e", 0.2051, 0.25, 0.2582], ["Cu", "2e", 0.0762, 0.25, 0.5825], ["V", "2e", 0.6807, 0.25, 0.1701], ["Te", "2e", 0.0967, 0.25, 0.8603], ["Te", "2e", 0.564, 0.25, 0.86], ["Te", "2e", 0.7399, 0.25, 0.4691]], "relaxed_in": "r²SCAN+rVV10", "starting_structure": "a calculated one from the Open Quantum Materials Database"}, "ground_state": {"method": "r²SCAN+rVV10", "program": "dft", "energy_above_hull_meV_per_atom": 82, "magnetic_order": "ferromagnetic"}, "notes_on_the_results": {"notes": ["By Löwdin's projections, Cu's d orbitals hold 9.80 electrons, and dxy + dx²−y² − (dxz + dyz)/2 − dz² is +0.03, with z along the axis of Vzz. These counts move charge from anions to cations, so they compare only between sites with like neighbours, and to about 0.03 electron. A positive imbalance makes Vzz more positive, but uneven p orbitals, which aren't counted, often outweigh it.", "At Ca, V, Te1, Te2 and Te3, a coarser mesh of k-points may change the gradient by up to a quarter, or by 0.04 × 10²¹ V/m² where it is small.", "Where the asymmetry is near 1, Vzz's sign and axis say little."]}, "run_times": {"this_property": ["r²SCAN+rVV10 single point with electric field gradients, 2 runs (12 atoms, spin-polarised): 68 s (288 k-points) and 2.5 min (616 k-points) on 16 vCPUs (AMD EPYC).", "r²SCAN+rVV10 single point (12 atoms, 320 k-points, spin-polarised): 96 s on 16 vCPUs (AMD EPYC).", "Together these used 83 vCPU-minutes."]}}